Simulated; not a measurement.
{"formula": "Ta3Pd3Te14", "space_group": "P2_1/m", "property": "Bader charges", "method": {"name": "r²SCAN+rVV10, with Bader's analysis of the density", "program": "our DFT code", "known_error": "In our tests on over 100 crystals, our DFT code's and VASP's mean charges of an element differed by 0.01 e in the median, and by about 0.3 e at most, in perchlorates, where our DFT code's match a calculation with all the electrons."}, "notes": ["Sites are numbered by element in the order of the structure's list, and are given only where an element's atoms differ by 0.05 e or more.", "A Bader charge is not an oxidation state: in a salt it's usually smaller, and in an alloy it also counts how the atoms share the space.", "Our own script averages the atoms' charges, and gives any maximum of the density on a bond between two like atoms of a non-metal or metalloid to those atoms.", "Electrons between the atoms, as in an electride, count as an atom's unless the density has a maximum there.", "The values leave out spin–orbit coupling."], "values": {"mean_charges_e": {"Pd": -0.21, "Ta": 1.4, "Te": -0.26}, "charges_of_unlike_sites_e": {"Pd1": -0.26, "Pd2": -0.19, "Pd3": -0.17, "Te1": -0.31, "Te2": -0.44, "Te3": -0.24, "Te4": -0.15, "Te5": -0.38, "Te6": -0.39, "Te7": -0.04, "Te8": -0.41, "Te9": -0.32, "Te10": -0.11, "Te11": -0.08, "Te12": -0.35, "Te13": -0.35, "Te14": -0.01}, "mean_basin_volumes_Å3": {"Pd": 18.1, "Ta": 14.9, "Te": 32.0}}, "structure": {"cell": {"a": 14.416, "b": 3.777, "c": 20.823, "beta": 105.16}, "sites": [["Pd", "2e", 0.0184, 0.25, 0.2737], ["Pd", "2e", 0.3705, 0.25, 0.6337], ["Pd", "2e", 0.7489, 0.25, 0.9792], ["Ta", "2e", 0.0789, 0.25, 0.8465], ["Ta", "2e", 0.446, 0.25, 0.1914], ["Ta", "2e", 0.8016, 0.25, 0.5435], ["Te", "2e", 0.0466, 0.25, 0.413], ["Te", "2e", 0.0598, 0.25, 0.1519], ["Te", "2e", 0.1202, 0.25, 0.7299], ["Te", "2e", 0.1129, 0.25, 0.9907], ["Te", "2e", 0.1838, 0.25, 0.5557], ["Te", "2e", 0.3138, 0.25, 0.4093], ["Te", "2e", 0.3895, 0.25, 0.0468], ["Te", "2e", 0.4435, 0.25, 0.8596], ["Te", "2e", 0.5553, 0.25, 0.7061], ["Te", "2e", 0.6082, 0.25, 0.4537], ["Te", "2e", 0.6435, 0.25, 0.2776], ["Te", "2e", 0.7076, 0.25, 0.8439], ["Te", "2e", 0.7722, 0.25, 0.1115], ["Te", "2e", 0.841, 0.25, 0.6872]], "relaxed_in": "r²SCAN+rVV10", "starting_structure": "a calculated one from the Materials Project"}, "ground_state": {"method": "r²SCAN+rVV10", "program": "our DFT code", "energy_above_hull_meV_per_atom": 4, "magnetic_order": "none"}, "run_times": {"this_property": ["Our DFT code, r²SCAN+rVV10 single point with Bader charges (40 atoms, 84 k-points): 1.8 min on 16 vCPUs (AMD EPYC)."]}}